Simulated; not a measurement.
{"material": "amorphous SiO₂/largely crystalline HfO₂ with an oxide layer of 75% Al and 25% Ho", "family": "dipole layers between amorphous silica and largely crystalline hafnia", "design": {"dopant": "Al", "codopant": "Ho", "share": 25}, "added_cations_1e14_per_cm2": {"Al": 5.44, "Ho": 1.81}, "method": "Learned potentials made this structure. NEP89 quenched the two films, and PET-MAD relaxed them, and then, with every mass set to 25 u, melted the middle of the stack at 5000 K, held it at 3200 K for 4.5 ps, cooled it to 1400 K in 9 ps and then to 100 K, and relaxed it. r²SCAN in our DFT code at 500 eV (PAW, Γ point, dipole correction) then relaxed it for up to 12 steps, towards 0.12 eV/Å. Atoms tagged 0 stayed where the potentials put them, and those tagged 2 moved as one body. The undoped stacks' and crystalline oxides' values were calculated beforehand in our DFT code, with the same PAW files. A threshold shift is the vacuum step of a blank, which is the same stack with a layer of HfO₂, less this stack's. The learned potential is poor for open 4f shells, so it melted Y in place of Ho, and only the DFT relaxation tells the two apart. There Ho is trivalent, with its 4f electrons held in the core, so their levels are left out of the gap.", "check_against_measurements": "This method missed its check: for six elements, differences between mean shifts were 0.32 V off, where 0.25 was allowed and predicting no change gives 0.44. That supports a large change's direction, and not its size. The other quantities are unchecked. Measured with Al alone, in other stacks: +40 mV for each 10¹⁴/cm² (Suarez-Segovia et al., IEEE Electron Device Letters), and +0.12 V for 0.56 nm of its oxide (Zheng et al., IEEE Transactions on Electron Devices, 2022). No measured shift was compared for Ho.", "limits": "There is no silicon channel, gate metal or fixed charge, and the layer was put at the interface by hand. The potentials have no explicit long-range electrostatics. PET-MAD's energies favour large dipoles more than r²SCAN's do, so it probably exaggerates differences between layers. The slab's free faces can set its gap. The melt's height is fixed by an assumed volume for each oxide, which the added thickness mostly repeats.", "note": "This is one small glass. Its step scatters from glass to glass by 0.6 to 1.2 V, depending on the layer, so only the mean of many is a prediction. A state's shares are as our DFT code divides it among the atoms, and another division would give other shares.", "caution": "Some of these results are doubtful; see the notes after them.", "zero_of_the_shifts": "The blank only adds HfO₂ to HfO₂, which should shift nothing, yet its vacuum step lies 0.26 ± 0.05 V from that of the stack with no layer, for an unknown cause. So the zero of these shifts is unsure by about that much, and those from the blank were mostly more negative than the measured ones.", "threshold_shift_of_all_cells_V": {"mean": 0.084, "standard_error": 0.072, "cells": 127, "mean_from_the_stack_with_no_layer": 0.348}, "r2SCAN": {"vacuum_step_hafnia_less_silica_eV": -1.936, "slab_gap_eV": 4.053, "highest_filled_state_shares": {"O": 0.95, "Si": 0.03, "Hf": 0.0, "Al": 0.01, "Ho": 0.01}, "lowest_empty_state_shares": {"O": 0.4, "Si": 0.0, "Hf": 0.59, "Al": 0.0, "Ho": 0.0}, "threshold_shift_V": -0.063, "largest_force_left_eV_per_angstrom": 0.117, "dopants": {"Al": {"effective_coordination_number": 3.87, "oxygen_bond_angstrom": 1.769, "share_of_its_oxygens_on_Si": 0.24, "share_of_its_oxygens_on_Hf": 0.57}, "Ho": {"effective_coordination_number": 6.2, "oxygen_bond_angstrom": 2.314, "share_of_its_oxygens_on_Si": 0.08, "share_of_its_oxygens_on_Hf": 0.67}}, "Si_O_Si_bridges": 45, "oxygens_on_one_Si": 6, "O_O_bonds": 0}, "HSE06_on_that_structure": {"vacuum_step_hafnia_less_silica_eV": -2.04, "slab_gap_eV": 5.192}, "structure_from_the_learned_potentials": {"cell_angstrom": [10.5, 10.5, 28.0], "elements": "O O O O Si O O Si O O O Si O O Si O O Si O O O O O O O O O O Si O Si O Si O O Si O Si O O O O Si O Si O O Si O O Si Si Si O O Si O O O O O Si Si O Si Si O Si Si Si O O O O O O O O O O O Hf Hf O Hf Hf O O O O O O O O O O O O O Hf O Hf O Hf O O O Hf O O O O Hf O O O O O Hf O Hf O Hf Hf Hf Hf Hf Hf Hf Hf O O O Hf Hf O O Hf O O O Hf O Hf O Al O O Al O Al O O O O O Al Ho O Al O Al O Ho", "tags": "10111101010011110011001101001001100010001001010101010111000000010100100111211111222121211122212122222212121112221111221211211111212212222222111211111111111111111111", "positions_angstrom": [[1.104, 2.023, 9.629], [8.316, 8.392, 5.316], [4.336, 6.156, 13.36], [1.831, 0.687, 11.721], [1.543, 2.216, 11.176], [8.29, 2.038, 11.553], [6.318, 6.711, 5.138], [4.182, 3.541, 10.361], [1.421, 1.264, 5.392], [6.385, 0.58, 10.379], [6.534, 1.057, 5.817], [5.37, 5.598, 5.83], [4.032, 9.948, 10.038], [4.13, 4.814, 9.323], [8.824, 8.971, 11.293], [0.263, 2.818, 11.947], [9.181, 1.003, 5.458], [1.27, 0.757, 8.689], [3.221, 8.494, 14.212], [6.274, 1.283, 13.072], [0.269, 9.429, 5.593], [5.67, 9.144, 5.625], [8.762, 7.539, 12.137], [3.638, 7.39, 9.264], [2.613, 5.385, 7.433], [5.87, 8.182, 14.209], [7.86, 4.992, 7.994], [8.038, 2.604, 7.175], [4.451, 7.756, 13.398], [3.978, 0.631, 5.593], [2.709, 4.539, 6.049], [8.958, 6.142, 9.99], [3.711, 8.437, 10.551], [3.137, 3.019, 6.346], [5.168, 0.045, 7.89], [8.206, 8.943, 8.217], [1.211, 9.876, 9.46], [0.126, 0.5, 5.975], [1.202, 4.577, 5.456], [2.591, 0.856, 7.762], [2.754, 3.255, 11.144], [9.595, 8.329, 7.638], [6.825, 8.054, 5.899], [4.689, 8.175, 11.807], [2.78, 1.459, 6.261], [4.494, 2.126, 9.54], [8.992, 4.563, 5.654], [8.292, 6.022, 11.495], [10.44, 6.802, 5.664], [5.193, 3.818, 11.554], [10.389, 5.257, 6.137], [1.313, 9.78, 11.073], [3.793, 6.082, 8.273], [10.302, 9.504, 11.529], [9.4, 3.638, 9.778], [7.13, 0.906, 11.804], [3.939, 5.173, 5.161], [8.042, 10.459, 7.651], [7.034, 8.044, 7.528], [0.086, 0.824, 7.588], [4.993, 6.322, 7.23], [9.786, 8.22, 6.023], [7.77, 4.099, 6.644], [8.247, 8.902, 9.814], [9.235, 4.966, 8.864], [5.029, 0.588, 9.444], [6.305, 4.276, 5.986], [5.329, 0.082, 6.267], [9.321, 3.272, 11.369], [7.97, 1.132, 6.54], [10.423, 5.112, 7.772], [2.247, 8.5, 11.298], [8.305, 6.694, 15.175], [1.869, 3.417, 19.193], [5.668, 6.958, 22.808], [9.794, 6.83, 19.14], [1.672, 6.526, 15.444], [4.447, 5.24, 17.266], [4.613, 3.487, 19.295], [0.825, 3.405, 15.115], [8.431, 1.707, 21.046], [1.711, 8.704, 22.434], [4.297, 10.455, 21.335], [6.756, 5.999, 11.822], [9.544, 3.457, 21.335], [5.888, 5.272, 18.725], [5.709, 5.201, 20.852], [9.809, 10.49, 19.117], [9.713, 8.641, 17.254], [7.288, 5.223, 17.04], [8.11, 6.953, 22.86], [2.858, 10.454, 22.859], [3.182, 5.205, 21.047], [4.568, 8.324, 16.974], [0.417, 6.956, 22.806], [4.785, 2.17, 17.112], [5.668, 3.454, 22.81], [0.46, 8.703, 20.849], [2.858, 3.454, 22.862], [1.71, 5.204, 22.434], [8.109, 10.454, 22.858], [6.963, 8.703, 22.436], [4.603, 10.454, 19.037], [1.711, 1.702, 22.434], [8.257, 3.469, 15.439], [0.459, 5.205, 20.848], [1.816, 6.952, 18.659], [0.732, 8.756, 18.63], [4.601, 6.966, 19.249], [3.181, 1.706, 21.046], [8.433, 8.704, 21.045], [8.43, 5.205, 21.044], [8.527, 6.936, 17.446], [10.048, 1.602, 17.011], [1.956, 8.711, 16.79], [1.833, 10.436, 18.767], [8.109, 3.456, 22.862], [5.709, 1.696, 20.852], [2.964, 6.85, 16.975], [0.458, 1.696, 20.85], [3.367, 3.502, 17.752], [7.1, 10.338, 18.816], [6.961, 1.703, 22.436], [5.786, 8.627, 18.73], [8.616, 8.507, 14.245], [0.673, 5.149, 18.799], [0.766, 1.648, 18.774], [8.541, 3.393, 17.42], [4.296, 3.456, 21.338], [5.987, 1.647, 18.709], [2.858, 6.954, 22.86], [5.709, 8.702, 20.852], [1.972, 4.882, 17.184], [9.547, 10.455, 21.333], [6.961, 5.204, 22.436], [3.181, 8.704, 21.045], [0.418, 3.456, 22.804], [4.296, 6.956, 21.335], [5.669, 10.456, 22.808], [0.417, 10.455, 22.806], [7.106, 8.576, 16.962], [8.511, 10.366, 17.342], [9.829, 3.45, 19.094], [9.547, 6.955, 21.333], [5.28, 0.11, 15.756], [5.77, 8.963, 15.752], [6.202, 4.363, 14.234], [8.2, 10.143, 15.277], [7.474, 5.048, 15.198], [9.956, 5.216, 17.027], [0.924, 1.79, 15.741], [2.115, 1.974, 17.118], [7.065, 3.474, 18.846], [8.959, 4.673, 12.152], [10.488, 8.612, 14.347], [1.639, 0.26, 15.223], [0.858, 4.995, 15.763], [6.406, 1.967, 15.05], [7.907, 9.935, 12.233], [1.618, 8.925, 14.961], [7.437, 1.659, 17.148], [5.55, 5.054, 12.725], [7.116, 6.957, 18.902], [3.378, 0.066, 16.944]]}, "structure_after_r2SCAN": {"cell_angstrom": [10.5, 10.5, 28.0], "elements": "O O O O Si O O Si O O O Si O O Si O O Si O O O O O O O O O O Si O Si O Si O O Si O Si O O O O Si O Si O O Si O O Si Si Si O O Si O O O O O Si Si O Si Si O Si Si Si O O O O O O O O O O O Hf Hf O Hf Hf O O O O O O O O O O O O O Hf O Hf O Hf O O O Hf O O O O Hf O O O O O Hf O Hf O Hf Hf Hf Hf Hf Hf Hf Hf O O O Hf Hf O O Hf O O O Hf O Hf O Al O O Al O Al O O O O O Al Ho O Al O Al O Ho", "tags": "10111101010011110011001101001001100010001001010101010111000000010100100111211111222121211122212122222212121112221111221211211111212212222222111211111111111111111111", "positions_angstrom": [[1.128, 2.027, 9.632], [8.316, 8.392, 5.316], [4.63, 5.808, 13.197], [1.839, 0.704, 11.741], [1.562, 2.227, 11.18], [8.187, 2.22, 11.611], [6.318, 6.711, 5.138], [4.167, 3.501, 10.294], [1.421, 1.264, 5.392], [6.413, 0.759, 10.189], [6.534, 1.057, 5.817], [5.37, 5.598, 5.83], [4.12, 9.941, 10.086], [4.117, 4.837, 9.345], [8.816, 9.062, 11.28], [0.255, 2.801, 11.928], [9.181, 1.003, 5.458], [1.27, 0.757, 8.689], [3.822, 8.157, 14.084], [6.101, 1.201, 12.884], [0.269, 9.429, 5.593], [5.67, 9.144, 5.625], [8.763, 7.572, 12.098], [3.573, 7.423, 9.191], [2.613, 5.385, 7.433], [6.382, 7.701, 13.819], [7.86, 4.992, 7.994], [8.038, 2.604, 7.175], [4.902, 7.382, 13.13], [3.978, 0.631, 5.593], [2.709, 4.539, 6.049], [9.079, 6.182, 9.948], [3.768, 8.411, 10.5], [3.137, 3.019, 6.346], [5.168, 0.045, 7.89], [8.206, 8.943, 8.217], [1.222, 9.888, 9.498], [0.126, 0.5, 5.975], [1.202, 4.577, 5.456], [2.591, 0.856, 7.762], [2.774, 3.273, 11.166], [9.595, 8.329, 7.638], [6.825, 8.054, 5.899], [4.852, 7.904, 11.576], [2.78, 1.459, 6.261], [4.334, 2.106, 9.425], [8.992, 4.563, 5.654], [8.388, 6.041, 11.414], [10.44, 6.802, 5.664], [5.329, 3.588, 11.365], [10.389, 5.257, 6.137], [1.35, 9.78, 11.109], [3.793, 6.082, 8.273], [10.34, 9.454, 11.584], [9.387, 3.653, 9.789], [7.067, 1.017, 11.652], [3.939, 5.173, 5.161], [8.042, 10.459, 7.651], [7.034, 8.044, 7.528], [0.086, 0.824, 7.588], [4.993, 6.322, 7.23], [9.786, 8.22, 6.023], [7.77, 4.099, 6.644], [8.267, 8.862, 9.806], [9.235, 4.966, 8.864], [4.997, 0.624, 9.395], [6.305, 4.276, 5.986], [5.329, 0.082, 6.267], [9.335, 3.32, 11.381], [7.97, 1.132, 6.54], [10.423, 5.112, 7.772], [2.359, 8.551, 11.348], [8.926, 6.078, 14.877], [2.455, 2.84, 18.771], [6.254, 6.364, 22.373], [10.383, 6.257, 18.718], [2.221, 5.937, 15.011], [5.0, 4.687, 16.857], [5.182, 2.883, 18.858], [1.387, 2.833, 14.69], [9.016, 1.112, 20.611], [2.296, 8.109, 22.0], [4.883, 9.86, 20.9], [6.855, 5.817, 11.584], [10.13, 2.862, 20.9], [6.45, 4.694, 18.304], [6.294, 4.607, 20.417], [10.394, 9.886, 18.673], [10.283, 8.03, 16.764], [7.854, 4.644, 16.675], [8.696, 6.358, 22.426], [3.444, 9.86, 22.424], [3.767, 4.611, 20.612], [5.134, 7.744, 16.594], [1.003, 6.362, 22.372], [5.403, 1.702, 16.633], [6.254, 2.86, 22.375], [1.046, 8.108, 20.415], [3.444, 2.86, 22.428], [2.296, 4.61, 22.0], [8.695, 9.859, 22.424], [7.548, 8.109, 22.001], [5.154, 9.899, 18.593], [2.296, 1.108, 22.0], [8.722, 2.897, 15.038], [1.044, 4.611, 20.414], [2.392, 6.352, 18.204], [1.305, 8.156, 18.185], [5.182, 6.378, 18.838], [3.767, 1.111, 20.611], [9.018, 8.109, 20.611], [9.016, 4.611, 20.61], [9.093, 6.334, 17.072], [10.627, 1.076, 16.624], [2.501, 8.138, 16.41], [2.408, 9.846, 18.338], [8.695, 2.862, 22.427], [6.294, 1.102, 20.418], [3.522, 6.258, 16.486], [1.044, 1.101, 20.416], [3.936, 2.94, 17.312], [7.66, 9.735, 18.415], [7.547, 1.108, 22.002], [6.351, 8.048, 18.31], [9.341, 7.93, 14.148], [1.262, 4.562, 18.369], [1.366, 1.069, 18.354], [9.107, 2.814, 17.023], [4.881, 2.861, 20.904], [6.547, 1.059, 18.277], [3.444, 6.36, 22.425], [6.295, 8.108, 20.417], [2.532, 4.291, 16.738], [10.133, 9.861, 20.898], [7.547, 4.61, 22.002], [3.767, 8.11, 20.61], [1.004, 2.862, 22.37], [4.882, 6.362, 20.901], [6.254, 9.861, 22.373], [1.003, 9.86, 22.372], [7.712, 7.997, 16.499], [9.089, 9.812, 16.956], [10.406, 2.867, 18.684], [10.132, 6.361, 20.898], [5.917, -0.444, 15.51], [6.318, 8.401, 15.382], [6.619, 4.011, 13.967], [8.942, 9.673, 14.918], [8.027, 4.504, 14.812], [10.526, 4.612, 16.619], [1.475, 1.245, 15.344], [2.716, 1.387, 16.697], [7.64, 2.89, 18.448], [9.115, 4.764, 12.17], [11.179, 7.958, 13.889], [2.138, -0.291, 14.866], [1.404, 4.419, 15.331], [6.782, 1.539, 14.818], [7.914, 10.137, 12.018], [2.172, 8.438, 14.608], [8.022, 1.078, 16.788], [5.834, 4.723, 12.554], [7.678, 6.398, 18.5], [3.924, -0.552, 16.522]]}, "notes_on_the_results": {"known_limit": "Where our DFT code holds a lanthanide's 4f shell in the core, it uses pslibrary's PAW files with an added f projector. That projector was set by agreement with VASP, so a repeat in VASP isn't wholly independent. "}, "run_times": ["melt and quench of 2 cells with the learned potential PET-MAD, 64 runs (164 atoms): 3,241 to 6,886 s each on 4 vCPUs (AMD EPYC, Intel Xeon).", "r²SCAN relaxation in our DFT code, 128 runs (164 atoms): 120 to 968 s each on 16 vCPUs (AMD EPYC, Intel Xeon).", "HSE06 single point in our DFT code, 4 runs (164 atoms): 566 to 756 s each on 16 vCPUs (AMD EPYC, Intel Xeon)."]}